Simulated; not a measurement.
{"formula": "Tb2OsB6", "space_group": "Pbam", "property": "Mössbauer parameters", "of": {"nucleus": "189Os"}, "method": {"name": "r²SCAN", "program": "our DFT code", "known_error": "These runs use's own PAW data, which differ from the ground state's."}, "notes": ["The parameters are for atoms at rest. Velocities are for the γ ray of 36.2 keV. The coupling is eQVzz, for the ground level's tabulated quadrupole moment Q of +860 mb (Stone, IAEA, INDC(NDS)-0833, 2021).", "The isomer shift is against a source of ¹⁸⁹Ir, from the density at the nucleus by a straight line that is fitted to the measured shifts of 5 sites. So few sites, none of them in an alloy, make the known error itself unsure, and three of them are complex ions, which we calculated in salts of our own choice. We haven't compared this nucleus's calculated couplings with measured ones. Any hyperfine field from the 4f moments of Tb is left out.", "Spin–orbit coupling is left out, which can move the gradients at and beside Os. In our tests it moved some heavy elements' by next to nothing, and Bi's in Bi₂Se₃ by over half.", "Where the asymmetry is near 1, the signs and Vzz's axis say little.", "The remaining notes are on the crystal's structure and ground state.", "Tb is calculated as trivalent, with its 4f electrons held in the core, so their moment and levels are left out. Its PAW file is pslibrary's, regenerated with an added f projector that was set by agreement with VASP.", "The ground state's values with spin–orbit coupling are our DFT code's without it, plus the changes that VASP finds in r²SCAN, since our DFT code can't add it with our PAW files that hold 4f electrons in the core."], "structure": {"cell": {"a": 9.18, "b": 11.543, "c": 3.67}, "sites": [["Tb", "4g", 0.0558, 0.1264, 0], ["Tb", "4g", 0.1772, 0.4136, 0], ["Os", "4g", 0.1375, 0.6783, 0], ["B", "4h", 0.0155, 0.2869, 0.5], ["B", "4h", 0.0538, 0.5676, 0.5], ["B", "4h", 0.1129, 0.9686, 0.5], ["B", "4h", 0.1326, 0.8137, 0.5], ["B", "4h", 0.21, 0.2324, 0.5], ["B", "4h", 0.2466, 0.58, 0.5]], "relaxed_in": "r²SCAN", "starting_structure": "a calculated one from the Materials Project"}, "values": {"sites": {"Os": {"isomer_shift_mm_per_s": 0.08, "quadrupole_coupling_mm_per_s": 3.94, "Vzz_1e21_V_per_m2": 5.53, "asymmetry": 0.98}}}, "ground_state": {"method": "r²SCAN", "program": "our DFT code", "energy_above_hull_meV_per_atom": 0, "magnetic_order_without_4f_moments": "none"}, "notes_on_the_results": {"notes": ["At Os the asymmetry is so near 1 that the quadrupole coupling and Vzz have no sign.", "By Löwdin's projections in our DFT code, Os's d orbitals hold 6.74 electrons, and dxy + dx²−y² − (dxz + dyz)/2 − dz² is −0.15, with z along the axis of Vzz. These counts move charge from anions to cations, so they compare only between sites with like neighbours, and to about 0.03 electron. A positive imbalance makes Vzz more positive, but uneven p orbitals, which aren't counted, often outweigh it."]}, "run_times": {"this_property": ["Our DFT code, r²SCAN single point with electric field gradients (36 atoms, 240 k-points): 1.8 min on 4 vCPUs (Intel Xeon).", "Our DFT code, r²SCAN single point with electric field gradients on a coarser k-mesh as a check (36 atoms, 144 k-points): 66 s on 4 vCPUs (Intel Xeon).", "Our DFT code, r²SCAN single point (36 atoms, 240 k-points): 24 s on 16 vCPUs (AMD EPYC).", "Together these used 18 vCPU-minutes."]}}